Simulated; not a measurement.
{"conductor": "NiSi2 (fluorite)", "space_group": "Fm-3m (225)", "shape": "a free-standing (111) film with both faces ending in Si that, as cut, lies 0.78 Å above the next layer, of Ni", "atoms_in_the_bare_cut's_repeat": "Ni4Si8", "cover_on_the_upper_face": "N", "nominal_thickness_nm_at_r²SCAN's_lattice": 1.24, "series": ["The (111) films of NiSi2 (fluorite) with both faces ending in Si that, as cut, lies 0.78 Å above the next layer, of Ni, with N on the upper face", "Covers on the 1.24 nm (111) film of NiSi2 (fluorite) with both faces ending in Si that, as cut, lies 0.78 Å above the next layer, of Ni"], "about": "The ballistic conductance counts the channels that are open along the current, with the atoms at rest. It's the most that this perfect periodic structure could pass, with ideal contacts, and isn't a resistivity: a real line conducts far less once it's longer than a mean free path, and roughness can scatter its surface's states most.", "method": "Plane-wave PAW DFT in VASP, in r²SCAN, PBEsol and RPBE, at 450 eV, with the datasets N, Si and Ni, about 13 Å of vacuum and no dipole correction. The structure is r²SCAN's, and in PBEsol and RPBE it's scaled evenly to that method's own bulk volume, without being relaxed again. The self-consistent run, which gives the work function, has a Gaussian smearing of 0.06 eV, and k-points that span 60 Å or more. In its fixed potential we took the bands and their slopes at 1849 k-points in r²SCAN, on a mesh that is 4 times as fine near the Fermi level. Our own script then continued each level linearly across its cell of that mesh, found the chemical potential at 300 K, and averaged the number of open channels over the electrons' energies. The bulk's values are calculated likewise, along the same direction. The nominal thickness is that of a layer that holds the conductor's atoms at the bulk's mean volume for an atom. The adsorption energy is over the bare film and half of a molecule of N2, at 0 K and with no zero-point energy, so a negative one binds. 1 fΩ m² is 10⁻¹⁵ Ω m², and one quantum is 77.5 µS.", "structure_found_by": "It's a flat cut through the crystal. It keeps r²SCAN's bulk lattice along its plane, in the shortest repeat. PBEsol relaxed all its atoms, both as cut and from a shaken start with no symmetry. The shaken one ended no lower, to within 5 meV, so r²SCAN then relaxed the other. Longer repeats and other packings weren't searched, so it needn't be the lowest form, and a real film might reconstruct or break up. One N atom in each repeat was then set on the upper face at 6 places in turn, and the whole film was shaken and relaxed in PBEsol. Those ended up to 0.12 eV apart, and r²SCAN relaxed the lowest, in any symmetry that it nearly had and that cost it no energy. It did the same for the next that was over 0.02 eV higher, and this is the lower of the two. Other coverages, other orders and starts beneath the face weren't tried. The cover has one atom in each repeat of the bare film, or 8.0 per nm². It's perfectly ordered, so it changes the bands but scatters nothing. Its atoms lie 3.8 Å apart, in rows that are 3.3 Å apart and run at 60° to [10-1] and 30° to [1-21]. r²SCAN's relaxation has 0.1 eV of smearing, and k-points that span 40 Å or more. With those it also tried a start with parallel moments and one with mixed signs. No moment of 0.1 μB stayed that lowers the cell by 3 meV, so the final runs start with no spin.", "tests": "Our sums gave free electrons' exact conductance within 1% in one, two and three dimensions, but they can miscount at a node or a small gap, usually upwards, unless the mesh there is very fine. Several metals' bulk conductances are within about 1% of those that a second code, our DFT code, gave by another method, and CoSi's and CuAl2's within 3%. A finer mesh moved most tested bulks' by at most about 1%. In seven films, of Cu, Ru, Mo, NiAl, MoP, CoSi and NbAs, a cutoff of 600 eV, 5 Å more vacuum, denser k-points or a finer mesh for the bands moved r²SCAN's conductance by at most 1.1%, its excess energy by 0.4% and its work function by 0.03 eV (0.7%). ", "lab_check": "The conductance hasn't been checked against measurements. The work functions missed our check, on 24 clean faces of ten elements, in films of 1.5 nm or more, against Derry, Kern and Worth's recommended values (as arXiv:1902.07811 quotes them). On average r²SCAN's were 0.28 eV (5.9%) off, PBEsol's 0.20 eV (4.2%) and RPBE's 0.41 eV (8.7%), mostly too low, where our mark was 5%. Their changes between faces were 38 to 43% off, against a mark of 35%, though about 89% had the right sign.", "results": {"r²SCAN": {"ballistic_conductance_along": {"[10-1]": {"in_quanta_of_2e2_over_h_per_nm_of_width": 5.6, "per_area_of_the_cross_section_per_fOhm_m2": 0.349, "the_bulk's_per_fOhm_m2": 0.551, "over_the_bulk's": 0.633, "over_the_bare_film's": 0.713, "quanta_with_the_chemical_potential_shifted_by_eV": {"-0.2": 5.86, "-0.1": 5.67, "+0.1": 5.5, "+0.2": 5.97}, "conductivity_over_the_bulk's_if_all_states_had_one_lifetime": 0.423}, "[1-21]": {"in_quanta_of_2e2_over_h_per_nm_of_width": 6.85, "per_area_of_the_cross_section_per_fOhm_m2": 0.427, "the_bulk's_per_fOhm_m2": 0.572, "over_the_bulk's": 0.747, "over_the_bare_film's": 0.852, "quanta_with_the_chemical_potential_shifted_by_eV": {"-0.2": 7.19, "-0.1": 6.95, "+0.1": 6.72, "+0.2": 7.18}, "conductivity_over_the_bulk's_if_all_states_had_one_lifetime": 0.576}}, "density_of_states_at_the_chemical_potential_per_eV_and_atom_of_the_conductor": 0.207, "the_bulk's_density_of_states": 0.272, "mean_of_the_two_faces'_work_functions_eV": 5.6, "adsorption_energy_eV_per_atom": 1.39}, "PBEsol": {"lengths_scaled_by": 1.0016, "ballistic_conductance_along": {"[10-1]": {"in_quanta_of_2e2_over_h_per_nm_of_width": 5.82, "per_area_of_the_cross_section_per_fOhm_m2": 0.362, "the_bulk's_per_fOhm_m2": 0.584, "over_the_bulk's": 0.62, "over_the_bare_film's": 0.668, "quanta_with_the_chemical_potential_shifted_by_eV": {"-0.2": 5.96, "-0.1": 5.82, "+0.1": 6.05, "+0.2": 7.09}, "conductivity_over_the_bulk's_if_all_states_had_one_lifetime": 0.409}, "[1-21]": {"in_quanta_of_2e2_over_h_per_nm_of_width": 7.13, "per_area_of_the_cross_section_per_fOhm_m2": 0.443, "the_bulk's_per_fOhm_m2": 0.608, "over_the_bulk's": 0.729, "over_the_bare_film's": 0.802, "quanta_with_the_chemical_potential_shifted_by_eV": {"-0.2": 7.31, "-0.1": 7.11, "+0.1": 7.35, "+0.2": 8.22}, "conductivity_over_the_bulk's_if_all_states_had_one_lifetime": 0.551}}, "density_of_states_at_the_chemical_potential_per_eV_and_atom_of_the_conductor": 0.224, "the_bulk's_density_of_states": 0.29, "mean_of_the_two_faces'_work_functions_eV": 5.53, "adsorption_energy_eV_per_atom": 1.2}, "RPBE": {"lengths_scaled_by": 1.0172, "ballistic_conductance_along": {"[10-1]": {"in_quanta_of_2e2_over_h_per_nm_of_width": 5.92, "per_area_of_the_cross_section_per_fOhm_m2": 0.362, "the_bulk's_per_fOhm_m2": 0.595, "over_the_bulk's": 0.609, "over_the_bare_film's": 0.643, "quanta_with_the_chemical_potential_shifted_by_eV": {"-0.2": 6.05, "-0.1": 5.88, "+0.1": 6.7, "+0.2": 7.47}, "conductivity_over_the_bulk's_if_all_states_had_one_lifetime": 0.398}, "[1-21]": {"in_quanta_of_2e2_over_h_per_nm_of_width": 7.19, "per_area_of_the_cross_section_per_fOhm_m2": 0.44, "the_bulk's_per_fOhm_m2": 0.62, "over_the_bulk's": 0.71, "over_the_bare_film's": 0.771, "quanta_with_the_chemical_potential_shifted_by_eV": {"-0.2": 7.23, "-0.1": 7.11, "+0.1": 7.99, "+0.2": 8.3}, "conductivity_over_the_bulk's_if_all_states_had_one_lifetime": 0.521}}, "density_of_states_at_the_chemical_potential_per_eV_and_atom_of_the_conductor": 0.243, "the_bulk's_density_of_states": 0.3, "mean_of_the_two_faces'_work_functions_eV": 5.4, "adsorption_energy_eV_per_atom": 1.59}}, "agreement_on_the_conductance_per_area": {"[10-1]": {"range_across_methods_as_percent_of_their_mean": 4, "it_is": "below the bulk's in every method"}, "[1-21]": {"range_across_methods_as_percent_of_their_mean": 4, "it_is": "below the bulk's in every method"}}, "inside_the_film": {"about": "In r²SCAN. The shares of the conductance along [10-1] weigh each state by its projections on the atoms' spheres, which favour d orbitals.", "layers": 12, "spacings_of_the_top_layers_in_the_bulk_and_here_A": [[0.777, 1.137], [0.777, 0.829], [1.554, 1.457]], "the_cover": {"atoms_per_nm2": 8.0, "height_over_the_conductor's_highest_atom_A": 0.64, "bonds_within_1.25_times_its_shortest_A": {"Si": [1.7], "Ni": [1.96]}, "percent_of_the_conductance": 11.7}, "percent_of_the_conductance_by_layer_from_the_top": [["Si", 4.5], ["Ni", 16.1], ["Si", 3.9], ["Si", 3.2], ["Ni", 10.4], ["Si", 3.3], ["Si", 2.9], ["Ni", 10.3], ["Si", 3.2], ["Si", 2.8], ["Ni", 19.1], ["Si", 8.6]]}, "structure_in_r²SCAN": {"repeat_A": [[3.8064, 0.0, 0.0], [1.9032, 3.2965, 0.0]], "currents'_directions": {"[10-1]": [1.0, 0.0, 0.0], "[1-21]": [0.0, -1.0, 0.0]}, "atoms_A": [["Si", 3.761, 2.241, 7.517], ["Ni", 1.857, 1.142, 8.225], ["Si", -0.047, 0.043, 8.93], ["Si", 1.856, 1.141, 10.52], ["Ni", -0.047, 0.043, 11.288], ["Si", 3.761, 2.241, 12.103], ["Si", -0.047, 0.043, 13.641], ["Ni", 3.753, 2.237, 14.402], ["Si", 1.854, 1.14, 15.309], ["Si", 3.801, 2.264, 16.766], ["Ni", 1.977, 1.211, 17.595], ["Si", -0.122, -0.001, 18.732], ["N", 1.247, 0.79, 19.368]]}, "notes_on_the_results": {"doubts": ["In r²SCAN the cover is unstable to its molecules at this coverage."]}, "run_times": ["r²SCAN relaxation of a bulk crystal, in VASP, 2 runs (3 atoms): 15 to 37 s each on 16 vCPUs (Intel Xeon).", "r²SCAN bands of a bulk crystal, in VASP (3 atoms): 272 s on 32 vCPUs (AMD EPYC).", "PBEsol relaxation of a bulk crystal, in VASP, 2 runs (3 atoms): 10 to 131 s each on 16 vCPUs (AMD EPYC, Intel Xeon).", "PBEsol bands of a bulk crystal, in VASP (3 atoms): 109 s on 32 vCPUs (AMD EPYC).", "RPBE relaxation of a bulk crystal, in VASP, 2 runs (3 atoms): 12 to 18 s each on 16 vCPUs (AMD EPYC).", "RPBE bands of a bulk crystal, in VASP (3 atoms): 127 s on 32 vCPUs (AMD EPYC).", "PBEsol relaxation of a film, in VASP, 10 runs (12 to 13 atoms): 71 to 1,229 s each on 16 vCPUs (AMD EPYC, Intel Xeon).", "r²SCAN relaxation of a film, in VASP, 3 runs (12 to 13 atoms): 472 to 3,879 s each on 16 vCPUs (AMD EPYC, Intel Xeon).", "r²SCAN single point of a film, in VASP, 7 runs (12 to 13 atoms): 175 to 1,207 s each on 16 vCPUs (AMD EPYC, Intel Xeon).", "r²SCAN bands of a film, in VASP, 2 runs (12 to 13 atoms): 2,722 to 7,666 s each on 16 vCPUs (AMD EPYC).", "r²SCAN single point of a bulk crystal, in VASP (3 atoms): 130 s on 16 vCPUs (AMD EPYC).", "PBEsol bands of a film, in VASP, 2 runs (12 to 13 atoms): 1,003 to 3,547 s each on 16 vCPUs (AMD EPYC, Intel Xeon).", "PBEsol single point of a bulk crystal, in VASP (3 atoms): 58 s on 16 vCPUs (AMD EPYC).", "RPBE bands of a film, in VASP, 2 runs (12 to 13 atoms): 1,250 to 3,104 s each on 16 vCPUs (AMD EPYC).", "RPBE single point of a bulk crystal, in VASP (3 atoms): 33 s on 16 vCPUs (Intel Xeon).", "PBEsol relaxation of a film, in VASP, which ended unfinished, 2 runs (13 atoms): 1,167 to 2,525 s each on 16 vCPUs (AMD EPYC).", "r²SCAN relaxation of a molecule, in VASP, 2 runs (2 atoms): 21 to 35 s each on 16 vCPUs (AMD EPYC).", "r²SCAN single point of a molecule, in VASP (2 atoms): 20 s on 16 vCPUs (AMD EPYC).", "PBEsol single point of a film, in VASP (12 atoms): 100 s on 16 vCPUs (AMD EPYC).", "PBEsol relaxation of a molecule, in VASP, 2 runs (2 atoms): 8 to 25 s each on 16 vCPUs (AMD EPYC, Intel Xeon).", "PBEsol single point of a molecule, in VASP (2 atoms): 11 s on 16 vCPUs (AMD EPYC).", "RPBE single point of a film, in VASP (12 atoms): 106 s on 16 vCPUs (Intel Xeon).", "RPBE relaxation of a molecule, in VASP, 2 runs (2 atoms): 7 to 18 s each on 16 vCPUs (AMD EPYC, Intel Xeon).", "RPBE single point of a molecule, in VASP (2 atoms): 19 s on 16 vCPUs (AMD EPYC)."]}